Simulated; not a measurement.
{"material": "amorphous Si₃N₄", "defect": "interstitial Li", "method": "These results are calculated by density functional theory, in the hybrid HSE06 unless a key names another functional. The film is modelled by 6 periodic cells, with no surface, which were chosen from 32 for a low energy, a wide gap and few dangling bonds. First learned NEP potentials quenched them from the melt at about 20 K/ps and a chosen density, with springs against gas molecules, and the learned PET-MAD-S 1.6 annealed those. r²SCAN then aged each by keeping whichever of over 100 local disturbances lowered it, and r²SCAN+rVV10 relaxed it to zero stress. Plain r²SCAN then relaxed its atoms once more. Each site is a random hollow of a cell. The film only relaxes about the defect, and isn't melted or annealed with it, so an impurity that was there during growth may be bonded otherwise. The search can move the defect by a bond or more, and to another place at each charge. Our plane-wave PAW DFT code relaxed each charge at fixed volume and spin, first in r²SCAN (500 eV) from distorted starts and from the neighbouring charges' structures, and then in HSE06 (450 eV) from the best of those, at Γ. Spin–orbit coupling and zero-point motion are left out. Charged cells have Kumagai and Oba's correction, and vertical levels that of Gake et al., both in our own code, with the film's dielectric constants from perturbation theory in r²SCAN, at Γ in one to three of its cells.", "known_error": "In our tests, mostly on vacancies, H and main-group guests in oxides and nitrides, a site's thermodynamic level in HSE06 moved by 0.05 eV in VASP at the same structures (root mean square), by 0.2 in a cell four times as large, and by 0.2 with 60% more starts, which moved a mean of six sites by 0.1. Most hardly moved, and a few by 1 eV or more. Those starts moved HSE06's vertical levels by 0.4 eV, and formation energies in both HSE06 and r²SCAN by 0.2, apart from two sites in Si₃N₄. Where we compared them, HSE06's gaps of such cells lay from about 1.5 eV under measured ones (SiO₂ and AlN) to about 1 over (Nb₂O₅), so whether a level near an edge is in a real film's gap isn't settled.", "check_against_measurements": "We found no measured level of an identified defect in an amorphous nitride. In HSE06, eleven vertical levels in amorphous oxides were 0.9 eV from measured absorption, photoemission and detrapping energies (root mean square), which misses our bar of 0.6, though an absorption also has the attraction that these leave out. The error in a change was 1.2 eV, against 2.1 for predicting none. HSE06's thermodynamic levels in two silicate glasses failed against redox potentials in melts: under 80% of pairs were in order, and changes were worse than predicting none. A melt compensates each charge and these cells don't, and the errors follow the defect's charge, by about 1 eV for each unit.", "definitions": "A level is the Fermi level at which two relaxed charges are equal in energy, whatever barrier lies between them. A vertical level keeps the atoms of its first charge, and has no attraction between electron and hole. Each method's edges are its own highest filled and lowest empty levels of the same cell with nothing added. They can be tail states, and they and the film's own traps can lie on the miscoordinated atoms that a fast quench leaves. U is the level at which a charge gains an electron less that at which it loses one. It is given only at sites where every carrier is on or beside the defect, and the spin on the Li changes in both steps with no bond between anions made or broken, so its mean needn't be the difference of the mean levels. A carrier counts as spread if under about half of it lies in a sphere of 15 atoms' volume. So small a cell can't hold a shallow, hydrogen-like state. A state with no unpaired electron is spin-restricted. Each method has its own state of each charge, which is the lowest that it found, except that one with a spread carrier has to be 0.7 eV lower to count, and one with a carrier trapped elsewhere 0.5 eV. Charges that weren't tried can be lower, as the film itself can trap further carriers. A bond is any contact within 0.45 Å of the covalent radii's sum that no third atom bridges at over 80°. Formation energies have the Fermi level at the method's own valence edge, and exchange atoms with bcc Li. They leave out what the glass itself gained, where undoing the defect shows a gain. If the Li held all the change, its formal valence would be the charge.", "charges_tried": ["+1", "0"], "sites": 6, "levels": [{"charges": "+1/0", "above_valence_edge_in_hse06_ev": {"mean": 2.9, "standard_deviation": 0.48, "sites": 6}, "below_conduction_edge_in_hse06_ev": {"mean": 1.31, "standard_deviation": 0.36, "sites": 6}, "above_valence_edge_by_site_in_hse06_ev": [3.74, 3.17, 2.69, 2.41, 2.61, 2.75], "above_valence_edge_where_all_carriers_are_on_or_beside_the_defect_in_hse06_ev": {"mean": 3.74, "sites": 1}, "above_valence_edge_in_r2scan_ev": {"mean": 2.2, "standard_deviation": 0.46, "sites": 6}, "notes_on_hse06": ["At 5 of the 6 sites a carrier lies mainly on the film's atoms beyond the defect's first neighbours at charge 0, in a trap that the film has anyway or that the defect made.", "At 1 of the 6 sites the spin changes on the atoms beside the Li, and hardly on the Li itself."]}], "vertical_levels": [{"from_charge": "0", "to_charge": "+1", "above_valence_edge_in_hse06_ev": {"mean": 1.46, "sites": 1}, "below_conduction_edge_in_hse06_ev": {"mean": 2.98, "sites": 1}, "above_valence_edge_by_site_in_hse06_ev": [1.46, null, null, null, null, null], "notes_on_hse06": ["At 5 of the 6 sites there is no value, as a carrier lay away from the defect, the orbital nearest the gap wasn't the defect's, the changed state wasn't found on it, or a calculation failed. The mean leaves such sites out."]}], "states_in_hse06": [{"charge": "+1", "sites_where_it_is_the_lowest_of_the_charges_tried_somewhere_in_the_gap": 6, "sites_by_unpaired_electrons": {"0": 6}, "bonds_of_the_added_Li": {"N": {"mean_number": 3.7, "mean_length_angstrom": 2.19}}, "formation_energy_in_r2scan_ev": {"mean": -2.57, "standard_deviation": 0.33, "sites": 6}}, {"charge": "0", "sites_by_where_its_carriers_lie": {"some trapped elsewhere in the film": 5, "on or beside the defect": 1}, "sites_where_it_is_the_lowest_of_the_charges_tried_somewhere_in_the_gap": 6, "sites_by_unpaired_electrons": {"1": 6}, "sites_by_element_with_most_spin": {"Si": 6}, "the_guests_spin_and_bonds_are_of": "the 1 of these sites with no carrier elsewhere", "spin_on_the_added_Li_where_the_state_has_unpaired_electrons": {"mean": 0.1, "sites": 1}, "bonds_of_the_added_Li": {"N": {"mean_number": 3.0, "mean_length_angstrom": 2.17}, "Si": {"mean_number": 1.0, "mean_length_angstrom": 2.73}}, "formation_energy_in_r2scan_ev": {"mean": -0.37, "standard_deviation": 0.75, "sites": 6}}], "film": {"cells": 6, "atoms_in_a_cell": {"N": 64, "Si": 48}, "atoms_of_all_its_cells_by_number_of_bonds_in_r2scan": {"N": {"2": 9, "3": 355, "4": 20}, "Si": {"4": 277, "5": 11}}, "density_in_r2scan_rvv10_g_per_cm3": 3.07, "static_dielectric_constant_in_r2scan": 8.51, "electronic_dielectric_constant_in_r2scan": 4.21, "gap_in_hse06_ev": 4.21, "gap_in_r2scan_ev": 3.29, "cells_found_to_trap_one_hole_stably_with_nothing_added_in_hse06": "6 of 6", "level_of_that_hole_above_valence_edge_in_hse06_ev": {"mean": 0.37, "standard_deviation": 0.08, "sites": 6}, "cells_found_to_trap_one_electron_stably_with_nothing_added_in_hse06": "6 of 6", "level_of_that_electron_above_valence_edge_in_hse06_ev": {"mean": 3.05, "standard_deviation": 0.23, "sites": 6}}, "run_times": ["a batch of r²SCAN relaxations in our DFT code, 50 runs (112 to 113 atoms): 9 to 393 s each on 16 vCPUs (AMD EPYC).", "a batch of HSE06 relaxations in our DFT code, 24 runs (112 to 113 atoms): 22 to 186 s each on 16 vCPUs (AMD EPYC).", "a batch of HSE06 single points in our DFT code (113 atoms): 29 s on 16 vCPUs (AMD EPYC)."]}